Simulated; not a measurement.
{"guest": "Mg", "face": "Ir(111)", "about": "Mg in place of Ir, from the face inwards. That bears on whether it gathers at the face of a growing film of Ir, or is buried in it. The face was cut from the crystal with a = 3.86 Å.", "method": "Plane-wave PAW DFT in VASP 6.6.1, with its usual datasets at 450 eV. rev-vdW-DF2 made the structures, from the proposals of the learned potential PET-MAD. RPBE, BEEF-vdW and r²SCAN+rVV10 are single points on those, with all lengths scaled to each one's own lattice. The face is an ideal one, in a small cell with no other defect, and energies are electronic unless they say otherwise. The slab is Ir54, 11.1 Å thick with its lowest 18 atoms held, in a cell of 0.58 nm² by 24.6 Å. Its k-mesh is 3×3 for structures and 4×4 shifted for energies, which are extrapolated from a Gaussian smearing of 0.2 eV, and have a dipole correction. The slab's runs have no spin, and each state was tested for a magnet from one start in rev-vdW-DF2. Against rev-vdW-DF2's, lengths are +0.7% in RPBE, +0.6% in BEEF-vdW, -0.4% in r²SCAN+rVV10. The guest is counted from solid Mg, and the atom that it replaces from solid Ir.", "search": "One Ir atom was replaced in each of 3 of its planes. At each site, PET-MAD relaxed 32 starts up to 1.5 Å off the site, and DFT the lowest one or two that stayed within 2.4 Å of it and left the other atoms on theirs. Any structure in which whole planes of the film had slid was set aside, even if lower, since these values are for the unfaulted film. The guest may be lower between the atoms, on top of the face, or where a neighbour has filled the site, none of which is sought here, and nor is any barrier.", "known_errors": ["Our check against measurements, mostly quoted ones, had only lone atoms in pure metals, with no halogen and only two on a lattice site. It added the interstitials' zero-point energies. For the deepest H's energy against the enthalpy of solution in the bulk, in 14 cases (H), rev-vdW-DF2 was off by a mean 0.11 eV (24% of their mean size), and by 21% in the changes between them, which met our mark. The first figure is 42% in RPBE, 52% in BEEF-vdW and 23% in r²SCAN+rVV10. For the face's state against the deepest, beside the enthalpy of segregation, in 15 cases (C, S, Si and H), rev-vdW-DF2 was off by a mean 0.29 eV (23% of their mean size), and by 56% in the changes between them, which missed our mark. The first figure is 25% in RPBE, 25% in BEEF-vdW and 30% in r²SCAN+rVV10. Those on a lattice site were off by 0.70 eV (50%) and 0.75 eV (79%), against measurements that we had marked beforehand as weak.", "In random samples, the differences between a case's states and tops moved by a mean 0.01 eV (1% of their mean size) and at most 0.10 eV, in 174 cases, with two more k-points each way in rev-vdW-DF2. Lone atoms' formation energies then moved by a mean 0.01 eV (1% of their mean size) and at most 0.14 eV, in 171 cases. The Bader charges' grid wasn't tested.", "Our DFT code, a second code with its own datasets, differed on the energies between states and tops by a mean 0.02 eV (1% of their mean size) and at most 0.14 eV, in 122 cases, and in r²SCAN+rVV10 by a mean 0.02 eV (1% of their mean size) and at most 0.15 eV, in 122 cases. It didn't repeat the formation energies.", "On lattice sites, a larger slab moved those differences in rev-vdW-DF2 by a mean 0.11 eV (13% of their mean size) and at most 0.53 eV, in 18 cases, and the formation energies by a mean 0.09 eV (5% of their mean size) and at most 0.59 eV, in 20 cases.", "Between the atoms, a larger slab moved those differences in rev-vdW-DF2 by a mean 0.08 eV (4% of their mean size) and at most 0.37 eV, in 9 cases, and the formation energies by a mean 0.05 eV (4% of their mean size) and at most 0.20 eV, in 9 cases.", "With three times the starts, on the same potential, 1 of 119 states and 1 of 15 tops were new or over 0.05 eV lower."], "sites": [{"site_under_the_outermost_atoms_Å": 0.0, "the_guest_lies": "in the site", "formation_energy_eV": {"rev-vdW-DF2": -1.5, "RPBE": -1.3, "BEEF-vdW": -1.36, "r²SCAN+rVV10": -1.55, "range": "0.25 eV, 18% of their mean size", "signs": "agree"}, "energy_over_that_at_4.4_Å_eV": {"rev-vdW-DF2": -1.01, "RPBE": -0.82, "BEEF-vdW": -0.88, "r²SCAN+rVV10": -0.97, "range": "0.19 eV, 21% of their mean size", "signs": "agree"}, "in_rev-vdW-DF2": {"move_off_the_site_Å": 0.53, "height_over_the_clean_face's_outermost_atoms_Å": 0.53, "nearest_neighbours_Å": {"Ir": [2.82, 2.82, 2.82, 2.82, 2.82, 2.82, 3.1, 3.1, 3.1]}, "bader_charge_e": 1.5, "largest_move_of_a_film_atom_Å": 0.04, "it_and_its_neighbours_Å": "Mg 0.00 0.00 0.53; Ir 1.38 2.40 -0.01; Ir -2.77 -0.01 -0.01; Ir -1.39 -2.39 -0.01; Ir 1.39 -2.39 -0.01; Ir 2.77 -0.01 -0.01; Ir -1.38 2.40 -0.01; Ir 0.00 -1.55 -2.16; Ir -1.34 0.77 -2.16; Ir 1.34 0.77 -2.16"}}, {"site_under_the_outermost_atoms_Å": 2.2, "the_guest_lies": "in the site", "formation_energy_eV": {"rev-vdW-DF2": -1.01, "RPBE": -1.0, "BEEF-vdW": -1.01, "r²SCAN+rVV10": -1.21, "range": "0.21 eV, 20% of their mean size", "signs": "agree"}, "energy_over_that_at_4.4_Å_eV": {"rev-vdW-DF2": -0.52, "RPBE": -0.52, "BEEF-vdW": -0.53, "r²SCAN+rVV10": -0.63, "range": "0.11 eV, 20% of their mean size", "signs": "agree"}, "in_rev-vdW-DF2": {"move_off_the_site_Å": 0.01, "height_over_the_clean_face's_outermost_atoms_Å": -2.17, "nearest_neighbours_Å": {"Ir": [2.69, 2.69, 2.69, 2.72, 2.72, 2.72, 2.72, 2.72, 2.72, 2.74, 2.75, 2.75]}, "bader_charge_e": 1.55, "largest_move_of_a_film_atom_Å": 0.04, "it_and_its_neighbours_Å": "Mg 0.00 0.00 -2.17; Ir 1.37 -0.79 0.01; Ir 0.00 1.58 0.01; Ir -1.37 -0.79 0.01; Ir 1.36 -2.36 -2.18; Ir -1.36 2.36 -2.18; Ir 1.36 2.36 -2.18; Ir -2.72 0.00 -2.18; Ir 2.72 0.00 -2.18; Ir -1.36 -2.36 -2.18; Ir -1.37 0.79 -4.41; Ir 0.00 -1.59 -4.41; Ir 1.37 0.79 -4.41"}}, {"site_under_the_outermost_atoms_Å": 4.4, "the_guest_lies": "in the site", "formation_energy_eV": {"rev-vdW-DF2": -0.49, "RPBE": -0.47, "BEEF-vdW": -0.48, "r²SCAN+rVV10": -0.59, "range": "0.12 eV, 24% of their mean size", "signs": "agree"}, "in_rev-vdW-DF2": {"move_off_the_site_Å": 0.0, "height_over_the_clean_face's_outermost_atoms_Å": -4.4, "nearest_neighbours_Å": {"Ir": [2.73, 2.73, 2.73, 2.73, 2.73, 2.73, 2.75, 2.75, 2.75, 2.75, 2.75, 2.75]}, "bader_charge_e": 1.55, "largest_move_of_a_film_atom_Å": 0.04, "it_and_its_neighbours_Å": "Mg 0.00 0.00 -4.40; Ir -1.37 -2.36 -4.39; Ir 2.73 0.00 -4.39; Ir -1.36 2.37 -4.39; Ir 1.37 -2.37 -4.39; Ir 1.36 2.37 -4.39; Ir -2.73 0.00 -4.39; Ir -1.37 0.79 -6.64; Ir 1.37 0.79 -6.64; Ir 0.00 -1.58 -6.64; Ir 0.00 1.57 -2.15; Ir -1.36 -0.79 -2.15; Ir 1.36 -0.79 -2.14"}}], "run_times": ["rev-vdW-DF2 single points on a crystal at several volumes in VASP, 2 runs (1 to 2 atoms): 359 to 495 s each on 16 vCPUs (AMD EPYC).", "RPBE single points on a crystal at several volumes in VASP, 2 runs (1 to 2 atoms): 32 to 35 s each on 16 vCPUs (AMD EPYC).", "BEEF-vdW single points on a crystal at several volumes in VASP, 2 runs (1 to 2 atoms): 226 to 449 s each on 16 vCPUs (AMD EPYC, Intel Xeon).", "r²SCAN+rVV10 single points on a crystal at several volumes in VASP, 2 runs (1 to 2 atoms): 80 to 168 s each on 16 vCPUs (AMD EPYC).", "a search with the learned potential PET-MAD, 4 runs (54 atoms): 32 to 49 s each on 16 vCPUs (AMD EPYC, Intel Xeon).", "rev-vdW-DF2 relaxation of a slab in VASP, with the learned potential PET-MAD choosing the steps, 5 runs (54 atoms): 735 to 1,107 s each on 16 vCPUs (AMD EPYC).", "rev-vdW-DF2 single point on a slab in VASP, with Bader's charges by critic2, 4 runs (54 atoms): 440 to 497 s each on 16 vCPUs (AMD EPYC, Intel Xeon).", "RPBE, BEEF-vdW and r²SCAN+rVV10 single points on a slab in VASP, 4 runs (54 atoms): 1,886 to 2,586 s each on 16 vCPUs (AMD EPYC).", "rev-vdW-DF2 test for spin in VASP, 4 runs (54 atoms): 1,263 to 5,906 s each on 16 vCPUs (AMD EPYC, Intel Xeon)."]}